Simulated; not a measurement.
{"formula": "C12H21N2NaS", "space_group": "P-1", "property": "Seebeck coefficient against doping and temperature", "of": {"carriers": "electrons"}, "method": {"name": "Boltzmann equation at a constant relaxation time, on HSE06's bands with spin–orbit coupling, as our own script fitted them to its levels and r²SCAN's", "program": "The DFT code and BoltzTraP2 26.3.1", "known_error": "In our only tests with gaps over 1 eV in r²SCAN, on three oxides and TiCoSb, whose gaps reach 2.2 eV, it fell short of all 14 measured coefficients, typically by a third. Our checks add no k-points between the lines that a note describes, so a value can occasionally be off by several times what they show, above all where many bands cross near an edge, as in a supercell."}, "notes": ["Each mass is that of one parabolic band with as many electrons and the same conductivity or Seebeck coefficient.", "While one sign of carrier conducts, the coefficient depends on how the relaxation time changes with energy, and not on its length. The second set of values has scattering in proportion to the density of states, which in doped crystals missed measurements by more, nearly always falling short, and sometimes had the wrong sign.", "The highest power factor is sought among the dopings of 10¹⁷ to 10²¹ per cm³ that give the coefficient the carriers' own sign, and leave the Fermi level within 0.5 eV of the gap.", "Doping only moves the Fermi level in the static crystal's bands, which is crude at 10²¹ per cm³. Phonon drag and polarons are left out, and whether the crystal can be so doped or so heated isn't calculated.", "The remaining notes are on the crystal's structure and ground state.", "The gap in r²SCAN+rVV10 is typically 20 to 30% too narrow, by our tests."], "caution": "Some of these results are doubtful; see the notes after them.", "structure": {"cell": {"a": 5.891, "b": 10.936, "c": 11.636, "alpha": 62.13, "beta": 87.03, "gamma": 81.14}, "sites": [["Na", "2i", 0.2085, 0.1532, 0.4073], ["C", "2i", 0.0148, 0.1109, 0.8023], ["C", "2i", 0.0204, 0.8911, 0.3139], ["C", "2i", 0.0787, 0.5211, 0.6971], ["C", "2i", 0.169, 0.8552, 0.1327], ["C", "2i", 0.1754, 0.2178, 0.0876], ["C", "2i", 0.2359, 0.4093, 0.1206], ["C", "2i", 0.2416, 0.8589, 0.3703], ["C", "2i", 0.2565, 0.4448, 0.4256], ["C", "2i", 0.2977, 0.4606, 0.2139], ["C", "2i", 0.3892, 0.8239, 0.1862], ["C", "2i", 0.425, 0.8258, 0.3023], ["C", "2i", 0.4578, 0.7807, 0.8383], ["N", "2i", 0.1603, 0.4123, 0.3314], ["N", "2i", 0.2954, 0.2583, 0.1681], ["H", "2i", -0.0097, 0.2359, 0.0993], ["H", "2i", 0.0511, 0.4354, 0.1008], ["H", "2i", 0.0936, 0.4064, 0.7377], ["H", "2i", 0.1257, 0.077, 0.6403], ["H", "2i", 0.1572, 0.5447, 0.7658], ["H", "2i", 0.1406, 0.855, 0.0415], ["H", "2i", 0.1873, 0.0836, 0.8436], ["H", "2i", 0.1758, 0.5627, 0.608], ["H", "2i", 0.1593, 0.4034, 0.5149], ["H", "2i", 0.2277, 0.1071, 0.1167], ["H", "2i", 0.2124, 0.2788, -0.0165], ["H", "2i", 0.2484, 0.5585, 0.3887], ["H", "2i", 0.2778, 0.576, 0.1621], ["H", "2i", 0.3181, 0.4666, 0.0263], ["H", "2i", 0.3622, 0.7514, 0.7795], ["H", "2i", 0.3998, 0.73, 0.9397], ["H", "2i", 0.435, 0.395, 0.4478], ["H", "2i", 0.4025, 0.1995, 0.6574], ["H", "2i", 0.4184, 0.8939, 0.8005], ["H", "2i", 0.4778, 0.4229, 0.2454], ["H", "2i", 0.4648, 0.2029, 0.8629], ["S", "2i", 0.2879, 0.8598, 0.5177]], "relaxed_in": "r²SCAN+rVV10", "starting_structure": "a measured one from the Crystallography Open Database"}, "values": {"net_doping_per_cm3": [1e+18, 1e+19, 1e+20, 1e+21], "seebeck_coefficient_microvolt_per_K": {"300 K": [-704, -506, -306, -92], "600 K": [-746, -547, -348, -148], "900 K": [-780, -582, -384, -186]}, "seebeck_coefficient_with_scattering_by_density_of_states_microvolt_per_K": {"300 K": [-709, -510, -311, -104], "600 K": [-755, -556, -358, -158], "900 K": [-794, -596, -397, -202]}, "seebeck_coefficient_by_axis_microvolt_per_K": {"best conducting": {"300 K": [-705, -506, -306, -93], "600 K": [-745, -546, -347, -146], "900 K": [-777, -579, -380, -182]}, "second": {"300 K": [-705, -507, -307, -92], "600 K": [-749, -551, -352, -153], "900 K": [-790, -592, -394, -199]}, "third": {"300 K": [-692, -493, -293, -82], "600 K": [-750, -551, -353, -160], "900 K": [-803, -604, -407, -216]}}, "conductivity_over_relaxation_time_1e18_per_ohm_m_s": {"300 K": [0.0016, 0.016, 0.16, 1.2], "600 K": [0.00093, 0.0093, 0.091, 0.75], "900 K": [0.00068, 0.0068, 0.067, 0.59]}, "conductivity_over_relaxation_time_by_axis_1e18_per_ohm_m_s": {"best conducting": {"300 K": [0.0039, 0.039, 0.38, 2.9], "600 K": [0.0022, 0.022, 0.22, 1.8], "900 K": [0.0016, 0.016, 0.16, 1.4]}, "second": {"300 K": [0.0008, 0.0079, 0.077, 0.59], "600 K": [0.00046, 0.0046, 0.045, 0.37], "900 K": [0.00035, 0.0035, 0.034, 0.31]}, "third": {"300 K": [0.00016, 0.0016, 0.016, 0.11], "600 K": [8.8e-05, 0.00088, 0.0086, 0.07], "900 K": [6.9e-05, 0.00069, 0.0068, 0.062]}}, "fermi_level_above_the_conduction_band_bottom_eV": {"300 K": [-0.18, -0.12, -0.06, 0.01], "600 K": [-0.39, -0.27, -0.15, -0.02], "900 K": [-0.61, -0.44, -0.25, -0.06]}, "conductivity_mass_in_electron_masses": {"300 K": [17, 17, 18, 23], "600 K": [30, 30, 31, 37], "900 K": [41, 41, 42, 47]}, "seebeck_mass_in_electron_masses": {"300 K": [5.1, 5.1, 5.0, 3.3], "600 K": [3.5, 3.5, 3.5, 3.0], "900 K": [3.1, 3.1, 3.1, 2.8]}, "highest_power_factor_over_relaxation_time_1e10_W_per_m_K2_s": {"300 K": 1.9, "600 K": 1.8, "900 K": 2.1}, "doping_at_that_power_factor_per_cm3": {"300 K": 3e+20, "600 K": 6e+20, "900 K": 9e+20}, "seebeck_coefficient_at_that_power_factor_microvolt_per_K": {"300 K": -200, "600 K": -198, "900 K": -193}, "gap_of_these_bands_eV": 4.01}, "ground_state": {"method": "r²SCAN+rVV10", "program": "dft", "energy_above_hull_meV_per_atom": 129, "magnetic_order": "none"}, "notes_on_the_results": {"notes": ["The electrons are so heavy that they may hop rather than move in bands, which the calculation assumes.", "The bands are r²SCAN's, corrected by a fit to HSE06's own levels at 36 k-points. Near the edges the fit misses a point that is left out of it by about 2 meV, on average.", "The bands have a gap of 4.01 eV.", "Within 0.3 eV of their bottom, the conduction bands have minima at the zone-boundary point k = (0, 0, 0.5) (one valley), at the zone-boundary point k = (0, 0.5, 0.5) (one valley, 0.09 eV higher), at Γ (one valley, 0.21 eV higher) and at the zone-boundary point k = (0, 0.5, 0) (one valley, 0.26 eV higher). Here k is in the reciprocal axes of the conventional cell. Valleys with a barrier of under 15 meV between them count as one. Where two bands cross, the interpolation can make the crossing look like a valley.", "The sums count the calculated bands' states within 1.2 eV of the band edges, with BoltzTraP2's limit on the Fermi function's argument (fd._FD_XMAX) set to 60. For the second set, our script finds the mean squared velocity at each energy in bins of 0.005 meV, on up to eight randomly shifted k-meshes.", "BoltzTraP2 interpolated the bands from 146 k-points that symmetry leaves distinct, and misses further points near the edges by about 1 meV. The crystal's lattice planes lie up to 10.3 Å apart, so each k-point near a band edge was put on a line of 12 across the zone, at right angles to those planes. As a check, the sums were repeated with lines of half as many, and with a Fourier series that is smoother from one line to the next, each time with other random shifts. That changes the given tables of Seebeck coefficients and conductivities by 3% or less, with a coefficient's size taken as at least 86 μV/K and at most 500.", "The values without an axis are for grains of all orientations side by side. In so low a symmetry the axes are the conductivity's principal ones, which are found anew at each doping and temperature. It can conduct under 5% as well along the third as it does at best, so the coefficient there is of little use.", "The remaining notes are on the crystal's structure and ground state.", "Its volume ends 6% smaller than in the measured structure from which it began. The calculation leaves out thermal and zero-point expansion."]}, "run_times": {"this_property": ["r²SCAN single point, 2 runs (74 atoms): 8 s (16 k-points) and 32 s (72 k-points) on 16 vCPUs (AMD EPYC).", "r²SCAN single point with band energies, 3 runs (74 atoms, 16 k-points): from 14 s (bands at 15 k-points) to 37 s (bands at 82 k-points) on 16 vCPUs (AMD EPYC), summing to 76 s.", "r²SCAN+SOC single point with band energies, 4 runs (74 atoms, 16 k-points): from 29 s (bands at 4 k-points) to 84 s (bands at 40 k-points) on 16 vCPUs (Intel Xeon), summing to 4.2 min.", "Gaussian-process model of a hybrid's correction to the bands, 3 runs: 2 s each on 4 vCPUs (Intel Xeon), summing to 6 s.", "HSE06+SOC single point with band energies, 4 runs (74 atoms, 8 k-points, light settings): from 3.3 min (bands at 6 k-points) to 5.0 min (bands at 9 k-points) on 32 vCPUs (Intel Xeon), summing to 16 min.", "r²SCAN+SOC single point with band energies, 2 runs (74 atoms, 16 k-points): 2.5 min (bands at 58 k-points) and 4.9 min (bands at 57 k-points) on 16 vCPUs (Intel Xeon).", "BoltzTraP2, band interpolation and Boltzmann transport, 3 runs (74 atoms, 10 bands): from 9 s to 9 s (both of those: 146 irreducible k-points) on 4 vCPUs (AMD EPYC), summing to 27 s.", "BoltzTraP2, band interpolation and search for valleys (74 atoms, 10 bands, 37 irreducible k-points): 2 s on 4 vCPUs (AMD EPYC).", "Together these used 12 vCPU-hours."]}}